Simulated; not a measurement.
{"formula": "C8H8OS2", "space_group": "P2_1", "property": "effective masses", "method": {"name": "r²SCAN+rVV10 without spin–orbit coupling or phonons, as the bare bands' conductivity masses, averaged over each edge's carriers at 300 K", "program": "The DFT code and BoltzTraP2 26.3.1", "known_error": "We have no test on crystals of molecules or on bands as narrow as its electrons', whose masses depend strongly on the functional, and whose real carriers often hop as small polarons."}, "notes": ["A carrier's mass is the harmonic mean over directions.", "The distance to the next band is the least at one k-point, among the states within 0.1 eV of the edge.", "Values are capped at 50 mₑ. A heavier mass is only rough, and the interpolation's noise can make it far too light.", "Coordinates of k are in the reciprocal axes of the conventional cell.", "The remaining notes are on the crystal's structure and ground state.", "In a crystal of molecules, the gap in r²SCAN+rVV10 was typically 35 to 45% narrower than by G₀W₀ in our tests."], "values": {"electron_mass_mₑ": 6.4, "electron_masses_by_direction_mₑ": {"along b": 3.6, "at 2° from c": 5.4, "at 2° from the normal to the bc plane": "over 50"}, "electron_density_of_states_mass_mₑ": 6.1, "effective_density_of_conduction_states_at_300_K_per_cm3": 3.8e+20, "conduction_bottom_at": "zone-boundary point k = (0.5, 0, 0)", "distance_to_the_next_conduction_band_eV": 0.1, "hole_mass_mₑ": 2.4, "hole_masses_by_direction_mₑ": {"along b": 1.4, "along a": 1.9, "normal to the ab plane": "over 50"}, "hole_density_of_states_mass_mₑ": 5.0, "effective_density_of_valence_states_at_300_K_per_cm3": 2.8e+20, "valence_top_at": "zone-boundary point k = (0.5, 0.5, −0.5)", "distance_to_the_next_valence_band_eV": 0.0}, "structure": {"cell": {"a": 7.531, "b": 4.576, "c": 11.511, "beta": 103.52}, "sites": [["C", "2a", -0.0024, 0, 0.218], ["C", "2a", 0.0454, 0.0874, 0.337], ["C", "2a", 0.0866, 0.1202, 0.1361], ["C", "2a", 0.1799, 0.2975, 0.3738], ["C", "2a", 0.2224, 0.33, 0.1726], ["C", "2a", 0.2677, 0.4221, 0.2919], ["C", "2a", 0.326, 0.4568, 0.0895], ["C", "2a", 0.4165, 0.6388, 0.3294], ["H", "2a", 0.023, 0.4916, 0.5992], ["H", "2a", 0.0522, 0.0503, 0.0433], ["H", "2a", 0.1071, 0.3349, 0.81], ["H", "2a", 0.2168, 0.3706, 0.4659], ["H", "2a", 0.2876, 0.3608, 0.0004], ["H", "2a", 0.3098, 0.6938, 0.0815], ["H", "2a", 0.4049, 0.8333, 0.2731], ["H", "2a", 0.4341, 0.7061, 0.4224], ["O", "2a", 0.3538, 0.6957, 0.6069], ["S", "2a", 0.3613, 0.9737, 0.6744], ["S", "2a", 0.4267, 0.884, 0.8625]], "relaxed_in": "r²SCAN+rVV10", "starting_structure": "a measured one from the Crystallography Open Database"}, "ground_state": {"method": "r²SCAN+rVV10", "program": "dft", "energy_above_hull_meV_per_atom": 175, "magnetic_order": "none"}, "notes_on_the_results": {"notes": ["Electrons, whose edge lies at the zone-boundary point k = (0.5, 0, 0): 3.64 mₑ along b, 5.38 at 2° from c and 120 at 2° from the normal to the bc plane, with a harmonic mean of 6.40. Their density-of-states mass, with all bands and valleys, is 6.10 mₑ. At the edge's own wavevector, the next band lies 0.28 eV higher. Among the states within 0.1 eV of the edge, that vertical distance falls to about 0.10 eV.", "Holes, whose edge lies at the zone-boundary point k = (0.5, 0.5, −0.5): 1.37 mₑ along b, 1.90 along a and 1000 normal to the ab plane, with a harmonic mean of 2.39. Their density-of-states mass, with all bands and valleys, is 4.99 mₑ. Two bands meet at the edge, to within 5 meV.", "The remaining notes are on the crystal's structure and ground state.", "Its volume ends 6% smaller than in the measured structure from which it began. The calculation leaves out thermal and zero-point expansion."]}, "run_times": {"this_property": ["r²SCAN+rVV10 single point with band energies, 6 runs (38 atoms, 24 k-points): from 7 s (bands at 1 k-point) to 87 s (bands at 320 k-points) on 16 vCPUs, summing to 3.6 min.", "BoltzTraP2, band interpolation and Boltzmann transport (38 atoms, 8 bands, 463 irreducible k-points): 4 s on 4 vCPUs (AMD EPYC).", "Together these used 58 vCPU-minutes."]}}